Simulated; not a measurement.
{"formula": "Sr2AlGeP", "space_group": "P2_1/m", "property": "point defect", "of": {"defect": "P on Ge's site"}, "method": {"name": "r²SCAN+rVV10 supercell at one k-point, searched from several starting structures in PBEsol, corrected for its size, and set against HSE06's band edges", "program": "VASP 6.6.1, with our DFT code for the band edges and the permittivity, and pydefect 0.10.1 for the correction"}, "notes": ["Charges from +1 to −1 were calculated, in a supercell of 50 atoms whose images lie 10.9 Å apart. There, at one mean-value k-point, away from Γ, VASP relaxed nine defect structures with PBEsol, and then, with r²SCAN+rVV10, the best at each charge that the defect held. A relaxation stops, often at its first step in the second functional, once it is predicted to gain under 4 meV more in the first or 8 meV in the second, and that gain is counted. One that runs out of steps may have up to 50 meV left. The size correction (after Kumagai and Oba) uses a static permittivity of 17 to 22 by axis.", "Only the nearest neighbours are listed, so longer bonds may be left out."], "caution": "Some of these results are doubtful; see the notes after them.", "values": {"host_band_gap_eV": 0.68, "stable_charges": [1, 0], "transition_levels": [{"charges": "+1/0", "above_valence_band_eV": 0.67, "below_conduction_band_eV": 0.02, "kind": "shallow donor"}], "formation_energy_with_fermi_level_at_valence_band_top_eV": {"+1": 0.26, "0": 0.92}, "formation_energy_with_fermi_level_in_mid_gap_eV": 0.6, "growth_for_these_energies": {"favours_the_defect": "most", "chemical_potentials_from_elements_at_0_K_eV": {"P": -1.98, "Ge": -0.59}, "in_equilibrium_with": ["the phases into which the crystal would decompose, in its place", "solid Sr₃AlP₃ (structure by analogy)", "solid SrGe from the Materials Project", "solid SrAlGe (structure by analogy)"]}}, "structure": {"cell": {"a": 7.521, "b": 4.246, "c": 9.296, "beta": 107.16}, "sites": [["Sr", "2e", 0.176, 0.25, 0.4004], ["Sr", "2e", 0.2295, 0.25, 0.9625], ["Al", "2e", 0.5078, 0.25, 0.7311], ["Ge", "2e", 0.6812, 0.25, 0.3031], ["P", "2e", 0.8235, 0.25, 0.8238]], "relaxed_in": "r²SCAN+rVV10", "starting_structure": "a calculated one from the Alexandria database"}, "ground_state": {"method": "r²SCAN+rVV10", "program": "our DFT code", "energy_above_hull_meV_per_atom": 47, "magnetic_order": "none"}, "notes_on_the_results": {"notes": ["Aligned by the mean electrostatic potential, HSE06's valence-band top lies 0.20 eV below r²SCAN+rVV10's, and its conduction-band bottom 0.09 eV above r²SCAN+rVV10's, whose gap is 0.40 eV with the supercell's settings. Unless it is said below, a deep level stays put while those edges move, so its depth changes by that edge's shift.", "The level (+1/0) is shallow: no deeper state of its electron was found by a search that began in PBEsol, and a hydrogen-like model with a calculated band mass of 0.44 free-electron masses binds it by roughly 0.016 eV.", "At a charge of +1, it has 2 Al at 2.44 Å and 5 Sr at 3.42 to 3.70 Å, where Ge had 2 Al at 2.52 Å and 5 Sr at 3.39 to 3.56 Å.", "These energies put the crystal 47 meV per atom above its competing phases of other formulas, so it is taken as level with them, which narrows the chemical potentials' range or fixes them.", "At a charge of −1 the extra electrons spread widely from each of the search's usual starting structures that settled in PBEsol, whose conduction band lies too low. So three distorted starting structures were relaxed again at a k-point where that band lies 0.36 eV higher. None gave a settled structure with those electrons localised in the gap. A DX centre isn't ruled out.", "The remaining notes are on the crystal's structure and ground state.", "In r²SCAN+rVV10, a gap as narrow as this crystal's is often half the real one, or less."], "on_the_method": {"known_error": "This sort of defect wasn't checked systematically, but donors' levels deeper than 0.1 eV were 0.4 eV from measured ones on average, and anion vacancies' 0.6 eV; formation energies were 0.5 eV off for Schottky and Frenkel pairs, nearly all in halides, and a like calculation of neutral oxygen vacancies was 0.8 eV off."}}, "run_times": {"this_property": ["Our DFT code, r²SCAN single point, 2 runs (10 atoms): 9 s (36 k-points) and 24 s (144 k-points) on 4 vCPUs (AMD EPYC).", "Our DFT code, r²SCAN single point with band energies (10 atoms, 84 k-points, bands at 142 k-points): 16 s on 16 vCPUs (AMD EPYC).", "Our DFT code, r²SCAN single point with band energies, 3 runs (10 atoms, 84 k-points): from 18 s to 19 s (both of those: bands at 30 k-points) on 4 vCPUs (AMD EPYC), summing to 55 s.", "Our DFT code, HSE06 single point with band energies (10 atoms, 48 k-points, bands at 4 k-points): 1.9 min on 16 vCPUs (Intel Xeon).", "Our DFT code, r²SCAN single point with band energies (10 atoms, 72 k-points, bands at 4 k-points): 12 s on 4 vCPUs (Intel Xeon).", "Our DFT code, r²SCAN DFPT Γ-point phonons, permittivity and Born charges with their ground state (10 atoms, 84 k-points, 360-point k-mesh for the density and further k-points of its own for the field's response): 4.4 min on 16 vCPUs (Intel Xeon).", "pydefect, finite-size charge corrections, 8 runs: 2 to 3 s each on 4 vCPUs (AMD EPYC), summing to 23 s.", "Its runs, timed or not, include those on the perfect crystal, and any on an element, but not those behind its hull of competing phases."]}}